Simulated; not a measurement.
{"formula": "Sr2AuSn", "space_group": "P4/mmm", "property": "relaxed structure and formation energy", "method": {"name": "r²SCAN", "program": "our DFT code", "known_error": "On alloys and other crystals with few anions or none in our tests, it missed measured formation enthalpies by 0.05 eV per atom and volumes by 1.5% on average. Its competing phases and elements may have used any of our builds. Put on one zero, their energies agreed within 0.13 meV per atom in nine of ten, but about one magnetic run in fifty ended in another state."}, "notes": ["A learned potential took the relaxation's first steps, and DFT finished it. No distortion of lower symmetry was looked for, except any that an order of spins or orbitals brings, so the crystal may be unstable against one.", "The values with spin–orbit coupling rest on a further run, with no atom moved. All the others leave it out. In our tests on six compounds, our DFT code and VASP differed by 0.01 eV per atom on average in the coupling's effect on the formation energy.", "The hull is built from a list of measured and predicted phases of these elements, in the same method. Most of those were relaxed by a learned potential and then loosely by DFT, which in a few left the potential's cell as it was.", "In our tests the cohesive energies of 22 transition metals missed by 0.4 eV per atom on average, and a compound carries its elements' errors in proportion.", "The states at the Fermi level are averaged over about 0.1 eV.", "The formation energy is relative to fcc Sr (ferromagnetic in r²SCAN, unlike the real metal; the moments lower that metal by about 8 meV per Sr atom), fcc Au and grey Sn.", "Our list of phases has no other structure of this formula, so none was compared.", "r²SCAN puts grey tin, the reference for Sn, about 0.1 eV per atom too far below white tin, the metal (against the real difference in Mehl et al., arXiv:2010.07168). So a metal's formation energy can be about 0.1 eV too high for each Sn atom, as our fit to measured intermetallics also finds, with a wide scatter. That changes its energy above the hull only where elemental Sn is a competing phase."], "structure": {"cell": {"a": 5.693, "c": 3.777}, "sites": [["Sr", "2e", 0, 0.5, 0.5], ["Au", "1a", 0, 0, 0], ["Sn", "1c", 0.5, 0.5, 0]], "relaxed_in": "r²SCAN", "before_relaxation": {"source": "a calculated one from the Alexandria database", "space_group": "P4/mmm", "cell": {"a": 5.692, "c": 3.83}, "sites": [["Sr", "2e", 0, 0.5, 0.5], ["Au", "1a", 0, 0, 0], ["Sn", "1c", 0.5, 0.5, 0]]}}, "values": {"formation_energy_eV_per_atom": -0.723, "energy_above_hull_meV_per_atom": 85, "cohesive_energy_eV_per_atom": 3.29, "band_gap_eV": 0.0, "states_at_fermi_level_per_eV_per_atom": 0.46, "unenhanced_sommerfeld_coefficient_mJ_per_K2_per_mol_of_atoms": 1.07, "density_g_per_cm3": 6.66, "volume_Å3_per_atom": 30.61, "magnetic_order": "none", "formation_energy_with_spin_orbit_eV_per_atom": -0.712, "band_gap_with_spin_orbit_eV": 0.0, "states_at_fermi_level_with_spin_orbit_per_eV_per_atom": 0.45, "dimensions_of_bonding": 3, "is_polar": false, "nearest_neighbours_Å": {"Sr–Au": 3.42, "Sr–Sn": 3.42}, "neighbours": {"Sr": "4 Au at 3.42 Å, 4 Sn at 3.42 Å and 6 Sr (2 at 3.78 and 4 at 4.03 Å)", "Au": "8 Sr at 3.42 Å", "Sn": "8 Sr at 3.42 Å"}, "shortest_distances_of_other_pairs_Å": {"Au–Au": 3.78, "Sn–Sn": 3.78}, "lowest_mixture_of_other_formulas": [{"formula": "SrAu", "space_group": "P2_1/m", "share_of_atoms": 0.5, "formation_energy_eV_per_atom": -0.822, "structure_is_from": "the Materials Project"}, {"formula": "SrSn", "space_group": "Cmcm", "share_of_atoms": 0.5, "formation_energy_eV_per_atom": -0.795, "structure_is_from": "the Materials Project"}], "energy_above_that_mixture_meV_per_atom": 85}, "notes_on_the_results": {"notes": ["No lower state came from starting with parallel or opposed spins."]}, "run_times": {"relaxation_and_ground_state": ["The learned potential PET-MAD, first guess at the structure, which DFT may not use (4 atoms): 14 s on 4 vCPUs (AMD EPYC).", "Our DFT code, r²SCAN single point, 11 runs: from 5 s (4 atoms, 250 k-points, light settings) to 32 s (8 atoms, 150 k-points, spin-polarised, light settings) on 4 vCPUs (Intel Xeon), summing to 2.3 min.", "Our DFT code, r²SCAN relaxation, 2 runs (4 atoms, 300 k-points): 13 s (2 steps) and 23 s (6 steps) on 4 vCPUs (Intel Xeon).", "Our DFT code, r²SCAN relaxation (4 atoms, 1,764 k-points, 5 steps): 6 s on 16 vCPUs (AMD EPYC).", "Our DFT code, r²SCAN single point with band energies (4 atoms, 350 k-points, bands at 165 k-points): 9 s on 4 vCPUs (Intel Xeon).", "Our DFT code, r²SCAN single point with density of states (4 atoms, 1,458 k-points): 31 s on 4 vCPUs (Intel Xeon).", "Our DFT code, r²SCAN+SOC single point with density of states (4 atoms, 1,458 k-points): 20 s on 16 vCPUs (AMD EPYC).", "Together these used 22 vCPU-minutes."]}}